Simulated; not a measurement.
{"formula": "CaLaMg4Pt2", "space_group": "Amm2", "property": "electric field gradients and quadrupole couplings", "method": {"name": "r²SCAN", "program": "dft", "known_error": "These runs use's own PAW data, which differ from the ground state's."}, "notes": ["The gradients are for atoms at rest. Vzz is the tensor's principal value of largest size. A coupling is the size of eQVzz/h, for the isotope's tabulated quadrupole moment Q (Stone, IAEA, INDC(NDS)-0833, 2021). A site's number counts its element's sites in the structure's order.", "Spin–orbit coupling is left out, which can move the gradients at and beside Pt. In our tests it moved some heavy elements' by next to nothing, and Bi's in Bi₂Se₃ by over half."], "caution": "Some of these results are doubtful; see the notes after them.", "structure": {"cell": {"a": 8.276, "b": 4.255, "c": 10.486}, "sites": [["Ca", "2a", 0, 0, 0], ["La", "2b", 0.5, 0, 0.1166], ["Mg", "4c", 0.1871, 0, 0.716], ["Mg", "4c", 0.3007, 0, 0.4003], ["Pt", "2a", 0, 0, 0.2857], ["Pt", "2b", 0.5, 0, 0.8287]], "relaxed_in": "r²SCAN", "starting_structure": "a calculated one from the Open Quantum Materials Database"}, "values": {"sites": {"Ca": {"Vzz_1e21_V_per_m2": 2.89, "asymmetry": 0.95, "isotope": "43Ca", "quadrupole_coupling_size_MHz": 2.85, "highest_NQR_line_MHz": 0.551}, "La": {"Vzz_1e21_V_per_m2": 8.05, "asymmetry": 0.39, "isotope": "139La", "quadrupole_coupling_size_MHz": 40.1, "highest_NQR_line_MHz": 8.46}, "Mg1": {"Vzz_1e21_V_per_m2": 1.21, "asymmetry": 0.46, "isotope": "25Mg", "quadrupole_coupling_size_MHz": 5.82, "highest_NQR_line_MHz": 1.68}, "Mg2": {"Vzz_1e21_V_per_m2": -1.26, "asymmetry": 0.5, "isotope": "25Mg", "quadrupole_coupling_size_MHz": 6.08, "highest_NQR_line_MHz": 1.75}, "Pt1": {"Vzz_1e21_V_per_m2": -15.1, "asymmetry": 0.79, "Vzz_axis": "along a"}, "Pt2": {"Vzz_1e21_V_per_m2": 26.0, "asymmetry": 0.68, "Vzz_axis": "along c (towards a neighbouring La)"}}}, "ground_state": {"method": "r²SCAN", "program": "dft", "energy_above_hull_meV_per_atom": 7, "magnetic_order": "none"}, "notes_on_the_results": {"notes": ["By Löwdin's projections in the DFT code, Pt1's d orbitals hold 9.43 electrons, and dxy + dx²−y² − (dxz + dyz)/2 − dz² is −0.01, with z along the axis of Vzz; Pt2's d orbitals hold 9.28 electrons, and dxy + dx²−y² − (dxz + dyz)/2 − dz² is +0.08, with z along the axis of Vzz. These counts move charge from anions to cations, so they compare only between sites with like neighbours, and to about 0.03 electron. A positive imbalance makes Vzz more positive, but uneven p orbitals, which aren't counted, often outweigh it.", "The gradient at Pt1 and Pt2 is what is left of large parts that cancel.", "At Ca, La, Mg1 and Mg2, a coarser mesh of k-points may change the gradient by up to a quarter, or by 0.04 × 10²¹ V/m² where it is small.", "We haven't compared a gradient at Pt1 and Pt2 with measurement, so the known error doesn't cover it.", "Where the asymmetry is near 1, Vzz's sign and axis say little."]}, "run_times": {"this_property": ["r²SCAN single point with electric field gradients (8 atoms, 2,160 k-points): 6.4 min on 4 vCPUs (Intel Xeon).", "r²SCAN single point with electric field gradients on a coarser k-mesh as a check (8 atoms, 1,024 k-points): 2.4 min on 4 vCPUs (Intel Xeon).", "r²SCAN single point (8 atoms, 480 k-points): 41 s on 4 vCPUs (AMD EPYC).", "Together these used 38 vCPU-minutes."]}}